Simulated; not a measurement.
{"formula": "Tl4GeS4", "space_group": "Cc", "property": "Raman spectrum", "method": {"name": "harmonic modes at Γ, from force constants by displacements in r²SCAN+rVV10, and Born charges and Raman tensors by perturbation theory in r²SCAN, with Placzek's formula for a powder's areas at 532 nm and 300 K, off resonance", "program": "The DFT code, with our own scripts for the modes, their symmetries and their areas", "known_error": "In our tests on 40 insulators, half of 110 measured Raman lines were met within 1.4%, and nine in ten within 7%; the line of largest area was the one that is measured strongest in 8 of 10 crystals (whose spectra we took from memory), and no efficiency was set against a measured one."}, "notes": ["Strongest means of largest area. Widths aren't calculated, and a narrow line may stand taller.", "Only a few kinds of bond are examined in naming a mode's motion, so it may also stretch others.", "The vibrations are calculated without spin–orbit coupling, which can shift them with such heavy atoms.", "Stability away from Γ wasn't calculated.", "The remaining notes are on the crystal's structure and ground state.", "The gap in r²SCAN+rVV10 is typically 20 to 30% too narrow, by our tests.", "With spin–orbit coupling a gap in r²SCAN+rVV10 is usually too narrow, so it needn't be nearer the real one than the gap without."], "caution": "Some of these results are doubtful; see the notes after them.", "values": {"lines_allowed_by_symmetry": 51, "strongest_line_cm-1": 346, "strongest_line_percent_of_area": 18, "strongest_line_efficiency_1e-9_per_cm_per_sr": 2100, "total_efficiency_1e-9_per_cm_per_sr": 12000, "lines": [{"frequency_cm-1": 18, "symmetry": "A′", "area_percent_of_strongest": null, "kinetic_energy_and_motion": "Tl 86%"}, {"frequency_cm-1": 20, "symmetry": "A″", "area_percent_of_strongest": null, "kinetic_energy_and_motion": "Tl 87%"}, {"frequency_cm-1": 26, "symmetry": "A′", "area_percent_of_strongest": null, "kinetic_energy_and_motion": "Tl 93%"}, {"frequency_cm-1": 27, "symmetry": "A′", "area_percent_of_strongest": null, "kinetic_energy_and_motion": "Tl 97%"}, {"frequency_cm-1": 28, "symmetry": "A″", "area_percent_of_strongest": null, "kinetic_energy_and_motion": "Tl 96%"}, {"frequency_cm-1": 29, "symmetry": "A″", "area_percent_of_strongest": null, "kinetic_energy_and_motion": "Tl 92%"}, {"frequency_cm-1": 31, "symmetry": "A″", "area_percent_of_strongest": null, "kinetic_energy_and_motion": "Tl 98%"}, {"frequency_cm-1": 32, "symmetry": "A′", "area_percent_of_strongest": null, "kinetic_energy_and_motion": "Tl 91%"}, {"frequency_cm-1": 36, "symmetry": "A′", "area_percent_of_strongest": null, "kinetic_energy_and_motion": "Tl 96%"}, {"frequency_cm-1": 36, "symmetry": "A″", "area_percent_of_strongest": null, "kinetic_energy_and_motion": "Tl 91%"}, {"frequency_cm-1": 39, "symmetry": "A′", "area_percent_of_strongest": null, "kinetic_energy_and_motion": "Tl 94%"}, {"frequency_cm-1": 39, "symmetry": "A″", "area_percent_of_strongest": null, "kinetic_energy_and_motion": "Tl 94%"}, {"frequency_cm-1": 42, "symmetry": "A″", "area_percent_of_strongest": null, "kinetic_energy_and_motion": "Tl 87%"}, {"frequency_cm-1": 45, "symmetry": "A′", "area_percent_of_strongest": null, "kinetic_energy_and_motion": "Tl 91%"}, {"frequency_cm-1": 48, "symmetry": "A″", "area_percent_of_strongest": null, "kinetic_energy_and_motion": "Tl 90%"}, {"frequency_cm-1": 53, "symmetry": "A′", "area_percent_of_strongest": 14, "kinetic_energy_and_motion": "Tl 84%"}, {"frequency_cm-1": 55, "symmetry": "A″", "area_percent_of_strongest": 10, "kinetic_energy_and_motion": "Tl 95%"}, {"frequency_cm-1": 56, "symmetry": "A′", "area_percent_of_strongest": 35, "kinetic_energy_and_motion": "Tl 97%"}, {"frequency_cm-1": 59, "symmetry": "A″", "area_percent_of_strongest": 5, "kinetic_energy_and_motion": "Tl 71%, S 18%"}, {"frequency_cm-1": 67, "symmetry": "A″", "area_percent_of_strongest": 9, "kinetic_energy_and_motion": "Tl 97%"}, {"frequency_cm-1": 67, "symmetry": "A′", "area_percent_of_strongest": 66, "kinetic_energy_and_motion": "Tl 91%"}, {"frequency_cm-1": 75, "symmetry": "A′", "area_percent_of_strongest": 30, "kinetic_energy_and_motion": "Tl 43%, S 42%, Ge 15%"}, {"frequency_cm-1": 82, "symmetry": "A″", "area_percent_of_strongest": 9, "kinetic_energy_and_motion": "Tl 58%, S 32%"}, {"frequency_cm-1": 85, "symmetry": "A′", "area_percent_of_strongest": 12, "kinetic_energy_and_motion": "S 39%, Tl 33%, Ge 28%; shifts GeS₄ groups"}, {"frequency_cm-1": 93, "symmetry": "A″", "area_percent_of_strongest": 16, "kinetic_energy_and_motion": "S 45%, Ge 36%, Tl 19%; shifts GeS₄ groups"}, {"frequency_cm-1": 100, "symmetry": "A″", "area_percent_of_strongest": 13, "kinetic_energy_and_motion": "S 61%, Ge 21%, Tl 17%"}, {"frequency_cm-1": 102, "symmetry": "A′", "area_percent_of_strongest": 10, "kinetic_energy_and_motion": "S 72%, Tl 15%"}, {"frequency_cm-1": 109, "symmetry": "A′", "area_percent_of_strongest": 13, "kinetic_energy_and_motion": "S 57%, Ge 32%; shifts GeS₄ groups"}, {"frequency_cm-1": 114, "symmetry": "A″", "area_percent_of_strongest": 6, "kinetic_energy_and_motion": "S 84%; turns GeS₄ groups"}, {"frequency_cm-1": 114, "symmetry": "A′", "area_percent_of_strongest": 24, "kinetic_energy_and_motion": "S 93%; turns GeS₄ groups"}, {"frequency_cm-1": 119, "symmetry": "A″", "area_percent_of_strongest": 10, "kinetic_energy_and_motion": "S 75%, Ge 18%; turns GeS₄ groups"}, {"frequency_cm-1": 136, "symmetry": "A′", "area_percent_of_strongest": 10, "kinetic_energy_and_motion": "S 88%; turns GeS₄ groups"}, {"frequency_cm-1": 139, "symmetry": "A″", "area_percent_of_strongest": 5, "kinetic_energy_and_motion": "S 92%; turns GeS₄ groups"}, {"frequency_cm-1": 167, "symmetry": "A′", "area_percent_of_strongest": 36, "kinetic_energy_and_motion": "S 96%; bends GeS₄ groups"}, {"frequency_cm-1": 169, "symmetry": "A″", "area_percent_of_strongest": 11, "kinetic_energy_and_motion": "S 84%; bends GeS₄ groups"}, {"frequency_cm-1": 177, "symmetry": "A′", "area_percent_of_strongest": 23, "kinetic_energy_and_motion": "S 94%; bends GeS₄ groups"}, {"frequency_cm-1": 181, "symmetry": "A′", "area_percent_of_strongest": 7, "kinetic_energy_and_motion": "S 74%, Ge 26%; bends GeS₄ groups"}, {"frequency_cm-1": 188, "symmetry": "A″", "area_percent_of_strongest": 4, "kinetic_energy_and_motion": "S 88%; bends GeS₄ groups"}, {"frequency_cm-1": 189, "symmetry": "A″", "area_percent_of_strongest": 1, "kinetic_energy_and_motion": "S 93%; bends GeS₄ groups"}, {"frequency_cm-1": 199, "symmetry": "A′", "area_percent_of_strongest": 7, "kinetic_energy_and_motion": "S 77%, Ge 23%; bends GeS₄ groups"}, {"frequency_cm-1": 202, "symmetry": "A″", "area_percent_of_strongest": 4, "kinetic_energy_and_motion": "S 81%, Ge 18%; bends GeS₄ groups"}, {"frequency_cm-1": 212, "symmetry": "A″", "area_percent_of_strongest": 2, "kinetic_energy_and_motion": "S 86%; bends GeS₄ groups"}, {"frequency_cm-1": 216, "symmetry": "A′", "area_percent_of_strongest": 5, "kinetic_energy_and_motion": "S 88%; bends GeS₄ groups"}, {"frequency_cm-1": 346, "symmetry": "A′", "area_percent_of_strongest": 100, "kinetic_energy_and_motion": "S 90%; stretches Ge–S"}, {"frequency_cm-1": 349, "symmetry": "A″", "area_percent_of_strongest": 10, "kinetic_energy_and_motion": "S 89%; stretches Ge–S"}, {"frequency_cm-1": 363, "symmetry": "A″", "area_percent_of_strongest": 4, "kinetic_energy_and_motion": "S 65%, Ge 35%; stretches Ge–S antisymmetrically"}, {"frequency_cm-1": 365, "symmetry": "A′", "area_percent_of_strongest": 4, "kinetic_energy_and_motion": "S 65%, Ge 35%; stretches Ge–S antisymmetrically"}, {"frequency_cm-1": 370, "symmetry": "A″", "area_percent_of_strongest": 4, "kinetic_energy_and_motion": "S 76%, Ge 24%; stretches Ge–S"}, {"frequency_cm-1": 372, "symmetry": "A′", "area_percent_of_strongest": 28, "kinetic_energy_and_motion": "S 74%, Ge 26%; stretches Ge–S antisymmetrically"}, {"frequency_cm-1": 375, "symmetry": "A′", "area_percent_of_strongest": 12, "kinetic_energy_and_motion": "S 67%, Ge 33%; stretches Ge–S antisymmetrically"}, {"frequency_cm-1": 377, "symmetry": "A″", "area_percent_of_strongest": 6, "kinetic_energy_and_motion": "S 66%, Ge 34%; stretches Ge–S antisymmetrically"}], "optical_modes_by_where_symmetry_allows_them": {"Raman and infrared": "25A′ + 26A″"}, "mean_electronic_permittivity": 7.69}, "structure": {"cell": {"a": 12.585, "b": 11.177, "c": 7.548, "beta": 112.21}, "sites": [["Tl", "4a", 0, 0.007, 0], ["Tl", "4a", 0.0919, 0.2939, 0.9849], ["Tl", "4a", 0.1627, 0.3714, 0.5048], ["Tl", "4a", 0.2978, 0.1136, 0.4102], ["Ge", "4a", 0.3719, 0.2121, 0.9559], ["S", "4a", 0.2009, 0.1444, 0.7662], ["S", "4a", 0.3459, 0.3602, 0.1311], ["S", "4a", 0.4582, 0.2812, 0.7704], ["S", "4a", 0.4701, 0.0606, 0.1367]], "relaxed_in": "r²SCAN+rVV10", "starting_structure": "a measured one from the Crystallography Open Database"}, "ground_state": {"method": "r²SCAN+rVV10", "program": "dft", "energy_above_hull_meV_per_atom": 0, "magnetic_order": "none"}, "notes_on_the_results": {"notes": ["Its lines under 50 cm⁻¹ aren't counted among the strongest, in the shares or in the efficiencies. They lie close to the laser's own line, and their areas go nearly as the inverse square of an unsure frequency. As calculated, and in percent of the strongest line above 50 cm⁻¹, those areas are 39 at 18, 26 at 20, 15 at 26, 7 at 27, 2 at 28, 2 at 29, 25 at 31, 26 at 32, 5 at 36, 3 at 36, 10 at 39, 46 at 39, 54 at 42, 13 at 45 and 14 at 48 cm⁻¹.", "The line at 67 cm⁻¹ is 66% as strong as the strongest, so the calculation's error could make them change places.", "In the vibration at 346 cm⁻¹, with the largest move of an atom taken as 0.1 Å, the first-order changes of length include +0.01 to +0.12 Å for Ge–S (2.21 to 2.23 Å long, and changing most at 2.23).", "For the three strongest lines above 50 cm⁻¹, the sites with at least 15% of the kinetic energy are: S4 (54%) and S2 (25%) in the A′ line at 346 cm⁻¹; Tl4 (38%), Tl2 (24%) and Tl1 (21%) in the A′ line at 67 cm⁻¹; S4 (39%), S3 (29%) and S1 (19%) in the A′ line at 167 cm⁻¹. An element's sites are numbered in the structure's order.", "With a least direct gap of only 2.10 eV in r²SCAN+rVV10, the Raman strengths are rough, and in our test a gap of 1.2 eV gave ZnO the wrong strongest line. They grow fast as a gap narrows, so any error in the gap shows in them, and a laser of 2.33 eV that is near the real gap, or above it, gives other strengths, by resonance.", "The lowest frequency is too near zero to tell whether the crystal would distort, since for such a vibration a real one under 20 cm⁻¹ can't be told from an imaginary one.", "Polar modes are given at their transverse frequencies, with only the Raman area that is scattered within about 15 cm⁻¹ of those. Their longitudinal and oblique waves scatter at other frequencies, up to 391 cm⁻¹, and are left out of the lines, the total and the shares."]}, "run_times": {"this_property": ["r²SCAN+rVV10 finite-difference Γ-point phonons with their ground state (18 atoms, 36 k-points): 7.0 min on 16 vCPUs (Intel Xeon).", "r²SCAN DFPT permittivity and Born charges with their ground state (18 atoms, 36 k-points, further k-points of its own for the field's response): 29 s on 16 vCPUs (AMD EPYC).", "r²SCAN DFPT Raman tensors and χ⁽²⁾ with their ground state (18 atoms, 3×3×3 k-mesh, 4×4×4 k-mesh for the density and further k-points of its own for the field's response): 12 min on 16 vCPUs (Intel Xeon).", "Together these used 5.2 vCPU-hours."]}}